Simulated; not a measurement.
{"material": "amorphous SiO₂/largely crystalline HfO₂ with an oxide layer of Li, at 10.9×10¹⁴ cations/cm²", "family": "thinner and thicker dipole layers between amorphous silica and largely crystalline hafnia", "design": {"dopant": "Li", "codopant": null, "share": 50, "cations": 12}, "added_cations_1e14_per_cm2": {"Li": 10.88}, "method": "Learned potentials made this structure. NEP89 quenched the two films, and PET-MAD relaxed them, and then, with every mass set to 25 u, melted the middle of the stack at 5000 K, held it at 3200 K for 4.5 ps, cooled it to 1400 K in 9 ps and then to 100 K, and relaxed it. r²SCAN at 500 eV (PAW, Γ point, dipole correction) then relaxed it for up to 12 steps, towards 0.12 eV/Å. Atoms tagged 0 stayed where the potentials put them, and those tagged 2 moved as one body. The undoped stacks' and crystalline oxides' values were calculated beforehand in the DFT code, with the same PAW files. A threshold shift is the vacuum step of a blank, which is the same stack with a layer of HfO₂, less this stack's. The blank's layer has as many cations as this one. What HSE06 adds to the blank is taken from a blank with eight. No cell was tested for whether bonds still join the silica to the hafnia.", "check_against_measurements": "At this dose the method failed its check. With La, Al and Y, mean shifts from the blank were 0.37 V off, where predicting no shift gives 0.29, though the three came out in the measured order. From the stack with no layer, which wasn't the check's zero, they were 0.20 V off. The measured values were interpolated or scaled from other doses, and the other elements and quantities are unchecked at this one. No measured shift was compared for Li.", "limits": "There is no silicon channel, gate metal or fixed charge, and the layer was put at the interface by hand. The potentials have no explicit long-range electrostatics. PET-MAD's energies favour large dipoles more than r²SCAN's do, so it probably exaggerates differences between layers. The slab's free faces can set its gap. The melt's height is fixed by an assumed volume for each oxide, which the added thickness mostly repeats.", "note": "This is one small glass. Its step scatters from glass to glass by 0.6 to 1.2 V, depending on the layer, so only the mean of many is a prediction. A state's shares are as the DFT code divides it among the atoms, and another division would give other shares.", "zero_of_the_shifts": "The blank only adds HfO₂ to HfO₂, which should shift nothing, yet its vacuum step lies 0.41 ± 0.05 V from that of the stack with no layer, for an unknown cause. So the zero of these shifts is unsure by about that much, and those from the blank were mostly more negative than the measured ones.", "threshold_shift_of_all_cells_V": {"mean": -1.073, "standard_error": 0.085, "cells": 125, "mean_from_the_stack_with_no_layer": -0.671}, "r2SCAN": {"vacuum_step_hafnia_less_silica_eV": 0.543, "slab_gap_eV": 3.624, "highest_filled_state_shares": {"O": 0.94, "Si": 0.0, "Hf": 0.05, "Li": 0.01}, "lowest_empty_state_shares": {"O": 0.67, "Si": 0.25, "Hf": 0.01, "Li": 0.08}, "threshold_shift_V": -2.001, "largest_force_left_eV_per_angstrom": 0.069, "dopants": {"Li": {"effective_coordination_number": 2.96, "oxygen_bond_angstrom": 1.934, "share_of_its_oxygens_on_Si": 0.56, "share_of_its_oxygens_on_Hf": 0.63}}, "Si_O_Si_bridges": 41, "oxygens_on_one_Si": 14, "O_O_bonds": 0}, "structure_from_the_learned_potentials": {"cell_angstrom": [10.5, 10.5, 28.0], "elements": "O O O O O O O O O Si O O Si Si O Si Si Si O O O O O O O Si O O O O O Si O O O O O O O O O O Si Si Si O Si O O O Si O O O Si Si O O Si Si Si O Si O Si Si O O Si O Si Si O Hf O O O O O O O Hf Hf O O O Hf Hf O Hf O O O Hf Hf O Hf O O O Hf O O O O O O Hf O O O O Hf O O Hf O Hf Hf O O O O Hf O Hf O O O O O Hf O Hf Hf O Hf Hf O Hf O Hf O O O O Li O O Li Li Li Li Li Li Li Li O Li Li O Li", "tags": "100100010010101110101101110110001101111000110010000000101110111110110000222121121221112121122211111112121211212221111122122112111222221221222122111111111111111111", "positions_angstrom": [[2.052, 2.377, 10.217], [7.977, 2.748, 6.915], [0.426, 9.484, 7.497], [5.549, 7.318, 16.684], [2.584, 2.646, 5.787], [4.185, 0.449, 6.249], [9.515, 9.741, 5.311], [1.662, 5.792, 9.913], [2.039, 4.202, 7.814], [7.746, 1.691, 8.11], [10.394, 10.142, 12.39], [6.371, 1.012, 7.654], [3.153, 1.808, 9.173], [0.568, 9.525, 5.871], [7.322, 6.072, 15.27], [5.077, 4.368, 9.308], [1.597, 5.787, 11.541], [9.56, 9.828, 8.285], [6.246, 10.377, 10.516], [1.297, 8.131, 5.374], [8.551, 6.186, 10.123], [3.886, 0.508, 9.77], [8.597, 4.931, 5.674], [9.062, 8.077, 11.802], [7.464, 2.109, 9.674], [2.061, 2.696, 11.811], [0.085, 3.268, 6.286], [10.147, 5.524, 15.315], [4.913, 4.486, 10.935], [8.351, 9.051, 7.53], [9.152, 0.88, 8.115], [5.559, 10.349, 6.907], [2.816, 7.51, 16.534], [0.064, 6.011, 11.936], [2.138, 6.81, 7.549], [1.227, 8.433, 10.892], [9.589, 9.572, 9.862], [6.035, 2.358, 11.922], [3.593, 2.379, 12.274], [9.245, 4.48, 8.257], [2.243, 1.184, 7.94], [7.773, 6.522, 7.625], [9.051, 6.444, 11.638], [4.216, 7.652, 15.76], [9.147, 3.828, 6.749], [1.614, 5.299, 5.491], [4.324, 0.049, 16.059], [8.038, 7.598, 5.288], [1.598, 0.23, 5.538], [6.657, 4.666, 8.884], [1.607, 3.85, 6.295], [4.051, 5.562, 8.807], [10.165, 6.702, 6.654], [6.602, 9.758, 5.767], [6.942, 1.326, 11.017], [1.216, 6.734, 6.214], [1.018, 1.851, 12.684], [4.37, 6.53, 14.638], [4.918, 9.741, 9.728], [2.69, 1.112, 6.37], [4.864, 3.448, 12.22], [2.748, 6.634, 12.218], [10.324, 9.034, 11.227], [4.257, 8.498, 10.456], [0.947, 0.335, 13.449], [8.066, 5.465, 8.805], [4.364, 2.934, 8.886], [7.997, 0.837, 12.083], [8.619, 6.443, 6.252], [5.19, 9.317, 8.139], [2.451, 5.576, 8.562], [8.099, 9.102, 5.918], [5.64, 3.904, 20.895], [4.17, 7.404, 22.282], [2.875, 2.157, 22.657], [7.188, 2.065, 18.853], [5.317, 9.154, 22.708], [6.858, 5.824, 19.112], [1.599, 5.622, 19.03], [8.17, 3.906, 20.705], [8.389, 8.804, 17.042], [6.757, 5.654, 21.186], [1.506, 2.157, 21.182], [7.549, 1.184, 16.331], [9.326, 5.603, 18.536], [9.271, 2.869, 14.174], [1.507, 9.156, 21.18], [0.268, 5.33, 17.156], [0.068, 2.154, 22.709], [8.082, 0.054, 18.293], [6.863, 3.59, 14.654], [2.876, 9.159, 22.655], [2.874, 5.66, 22.656], [4.17, 0.404, 22.285], [8.012, 4.068, 18.549], [1.827, 1.913, 19.082], [3.175, 4.041, 18.39], [6.726, 4.076, 17.128], [4.734, 4.331, 13.513], [8.123, 5.622, 12.612], [8.552, 4.784, 14.376], [2.92, 7.406, 20.698], [1.714, 9.386, 19.073], [5.315, 5.653, 22.708], [2.387, 10.192, 13.411], [8.124, 5.657, 22.661], [0.108, 0.51, 14.827], [3.349, 0.374, 18.662], [0.39, 3.907, 20.896], [5.245, 0.22, 17.433], [0.391, 7.406, 20.895], [0.068, 9.156, 22.708], [9.421, 7.406, 22.288], [9.509, 3.443, 17.177], [9.884, 0.784, 17.566], [5.63, 4.984, 15.371], [4.86, 1.314, 15.182], [8.964, 7.69, 18.645], [4.169, 3.903, 22.286], [8.17, 0.406, 20.703], [6.896, 8.911, 19.084], [8.126, 2.158, 22.662], [8.172, 7.405, 20.703], [9.348, 1.81, 15.868], [4.341, 2.29, 18.581], [6.758, 2.156, 21.188], [4.02, 5.949, 18.587], [9.525, 9.406, 19.259], [4.362, 3.882, 16.592], [2.92, 0.406, 20.699], [5.642, 0.406, 20.895], [9.423, 0.404, 22.286], [0.391, 0.406, 20.891], [1.505, 5.657, 21.182], [2.333, 7.522, 18.483], [5.317, 2.155, 22.712], [6.758, 9.155, 21.185], [5.712, 2.298, 17.047], [5.644, 7.405, 20.894], [9.42, 3.905, 22.289], [8.126, 9.158, 22.66], [5.466, 7.346, 18.665], [2.918, 3.906, 20.701], [0.067, 5.656, 22.71], [2.84, 0.222, 16.702], [1.843, 4.255, 12.069], [4.323, 6.79, 11.216], [4.507, 9.17, 15.225], [0.325, 7.445, 17.62], [2.462, 8.398, 9.595], [7.288, 7.792, 15.904], [2.608, 8.606, 12.272], [3.753, 0.944, 13.616], [9.478, 1.792, 12.657], [0.675, 2.453, 17.84], [3.248, 5.53, 13.64], [7.748, 9.522, 11.688], [4.076, 8.777, 18.725], [10.408, 9.312, 16.7], [0.378, 0.185, 19.018], [1.684, 3.92, 17.1], [6.828, 1.891, 13.971]]}, "structure_after_r2SCAN": {"cell_angstrom": [10.5, 10.5, 28.0], "elements": "O O O O O O O O O Si O O Si Si O Si Si Si O O O O O O O Si O O O O O Si O O O O O O O O O O Si Si Si O Si O O O Si O O O Si Si O O Si Si Si O Si O Si Si O O Si O Si Si O Hf O O O O O O O Hf Hf O O O Hf Hf O Hf O O O Hf Hf O Hf O O O Hf O O O O O O Hf O O O O Hf O O Hf O Hf Hf O O O O Hf O Hf O O O O O Hf O Hf Hf O Hf Hf O Hf O Hf O O O O Li O O Li Li Li Li Li Li Li Li O Li Li O Li", "tags": "100100010010101110101101110110001101111000110010000000101110111110110000222121121221112121122211111112121211212221111122122112111222221221222122111111111111111111", "positions_angstrom": [[2.106, 2.389, 10.206], [7.977, 2.748, 6.915], [0.426, 9.484, 7.497], [6.003, 7.323, 16.613], [2.584, 2.646, 5.787], [4.185, 0.449, 6.249], [9.515, 9.741, 5.311], [1.697, 5.772, 9.929], [2.039, 4.202, 7.814], [7.746, 1.691, 8.11], [10.511, 10.089, 12.391], [6.371, 1.012, 7.654], [3.184, 1.807, 9.159], [0.568, 9.525, 5.871], [7.734, 5.964, 15.271], [5.077, 4.362, 9.306], [1.68, 5.754, 11.568], [9.56, 9.828, 8.285], [6.29, 10.353, 10.498], [1.297, 8.131, 5.374], [8.598, 6.19, 10.105], [3.925, 0.509, 9.746], [8.597, 4.931, 5.674], [9.124, 8.06, 11.78], [7.489, 2.102, 9.666], [2.156, 2.672, 11.808], [0.085, 3.268, 6.286], [10.55, 5.403, 15.233], [4.947, 4.44, 10.931], [8.351, 9.051, 7.53], [9.152, 0.88, 8.115], [5.559, 10.349, 6.907], [3.291, 7.443, 16.447], [0.146, 6.02, 11.948], [2.138, 6.81, 7.549], [1.279, 8.396, 10.836], [9.636, 9.568, 9.854], [6.115, 2.307, 11.894], [3.684, 2.357, 12.258], [9.245, 4.48, 8.257], [2.243, 1.184, 7.94], [7.773, 6.522, 7.625], [9.129, 6.425, 11.62], [4.688, 7.625, 15.675], [9.147, 3.828, 6.749], [1.614, 5.299, 5.491], [4.76, 0.006, 15.977], [8.038, 7.598, 5.288], [1.598, 0.23, 5.538], [6.657, 4.666, 8.884], [1.607, 3.85, 6.295], [4.051, 5.562, 8.807], [10.165, 6.702, 6.654], [6.602, 9.758, 5.767], [7.016, 1.286, 11.01], [1.216, 6.734, 6.214], [1.147, 1.767, 12.645], [4.852, 6.523, 14.527], [4.949, 9.74, 9.736], [2.69, 1.112, 6.37], [4.969, 3.402, 12.226], [2.852, 6.592, 12.228], [10.389, 9.012, 11.204], [4.294, 8.495, 10.473], [1.152, 0.252, 13.384], [8.066, 5.465, 8.805], [4.377, 2.935, 8.835], [8.098, 0.764, 12.03], [8.619, 6.443, 6.252], [5.19, 9.317, 8.139], [2.451, 5.576, 8.562], [8.099, 9.102, 5.918], [6.126, 3.804, 20.824], [4.657, 7.305, 22.211], [3.361, 2.058, 22.586], [7.635, 1.982, 18.799], [5.803, 9.054, 22.636], [7.319, 5.72, 19.026], [2.072, 5.513, 18.954], [8.656, 3.806, 20.634], [8.871, 8.706, 16.986], [7.243, 5.554, 21.114], [1.992, 2.058, 21.111], [7.938, 1.11, 16.275], [9.794, 5.509, 18.466], [9.595, 2.784, 14.153], [1.993, 9.056, 21.109], [0.72, 5.215, 17.069], [0.554, 2.054, 22.638], [8.554, -0.054, 18.268], [7.175, 3.561, 14.461], [3.362, 9.059, 22.583], [3.36, 5.56, 22.585], [4.656, 0.304, 22.214], [8.482, 3.991, 18.484], [2.283, 1.815, 19.002], [3.619, 3.956, 18.348], [7.245, 3.951, 17.005], [4.882, 4.255, 13.535], [8.234, 5.57, 12.586], [8.91, 4.716, 14.3], [3.406, 7.306, 20.626], [2.183, 9.288, 18.993], [5.801, 5.554, 22.636], [2.596, 10.132, 13.255], [8.611, 5.557, 22.59], [0.432, 0.381, 14.819], [3.805, 0.268, 18.596], [0.876, 3.807, 20.824], [5.674, 0.133, 17.349], [0.877, 7.307, 20.823], [0.555, 9.056, 22.636], [9.907, 7.306, 22.216], [10.0, 3.344, 17.146], [10.312, 0.695, 17.514], [6.016, 4.893, 15.301], [5.276, 1.258, 15.081], [9.462, 7.593, 18.58], [4.655, 3.804, 22.214], [8.657, 0.306, 20.632], [7.369, 8.815, 19.016], [8.613, 2.058, 22.591], [8.658, 7.305, 20.632], [9.729, 1.736, 15.84], [4.797, 2.197, 18.575], [7.244, 2.056, 21.116], [4.487, 5.872, 18.502], [10.003, 9.304, 19.21], [4.839, 3.805, 16.592], [3.406, 0.306, 20.628], [6.128, 0.306, 20.824], [9.909, 0.305, 22.215], [0.878, 0.306, 20.82], [1.992, 5.558, 21.11], [2.799, 7.422, 18.402], [5.803, 2.055, 22.641], [7.244, 9.056, 21.114], [6.169, 2.223, 17.078], [6.13, 7.305, 20.823], [9.906, 3.805, 22.218], [8.612, 9.058, 22.589], [5.931, 7.263, 18.601], [3.404, 3.806, 20.63], [0.554, 5.556, 22.639], [3.278, 0.178, 16.621], [1.88, 4.217, 12.071], [4.458, 6.804, 11.314], [4.92, 9.142, 15.106], [0.808, 7.334, 17.537], [2.54, 8.342, 9.585], [7.756, 7.697, 15.872], [2.737, 8.578, 12.164], [3.951, 0.899, 13.607], [9.598, 1.667, 12.639], [1.177, 2.328, 17.708], [3.511, 5.592, 13.706], [7.765, 9.454, 11.767], [4.541, 8.688, 18.656], [10.848, 9.228, 16.591], [0.85, 0.094, 18.943], [2.168, 3.841, 17.005], [6.956, 1.752, 14.125]]}, "run_times": ["melt and quench of 2 cells with the learned potential PET-MAD, 64 runs (162 atoms): 2,382 to 5,534 s each on 4 vCPUs (AMD EPYC, Intel Xeon).", "r²SCAN relaxation, 125 runs (162 atoms): 84 to 815 s each on 16 vCPUs (AMD EPYC, Intel Xeon).", "HSE06 single point, 4 runs (162 atoms): 413 to 590 s each on 16 vCPUs (AMD EPYC)."]}